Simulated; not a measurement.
{"formula": "Sr2CaWN4", "space_group": "Pmn2_1", "property": "relaxed structure and formation energy", "method": {"name": "r²SCAN", "program": "dft", "known_error": "On compounds other than oxides and halides in our tests, it missed measured formation enthalpies by 0.06 eV per atom and volumes by 1.6% on average. Its competing phases and elements may have used any of our builds. Put on one zero, their energies agreed within 0.13 meV per atom in nine of ten, but about one magnetic run in fifty ended in another state."}, "notes": ["A learned potential took the relaxation's first steps, and DFT finished it. No distortion of lower symmetry was looked for, except any that an order of spins or orbitals brings, so the crystal may be unstable against one.", "The values with spin–orbit coupling rest on a further run, with no atom moved. All the others leave it out.", "The hull is built from a list of measured and predicted phases of these elements, in the same method. Most of those were relaxed by a learned potential and then loosely by DFT, which in a few left the potential's cell as it was.", "In our tests the cohesive energies of 22 transition metals missed by 0.4 eV per atom on average, and a compound carries its elements' errors in proportion.", "A label such as N1 counts that element's sites, in the structure's order.", "The formation energy is relative to fcc Sr (ferromagnetic in r²SCAN, unlike the real metal; the moments lower that metal by about 8 meV per Sr atom), fcc Ca, bcc W and N₂ molecules.", "Our list of phases has no other structure of this formula, so none was compared.", "The gap in r²SCAN is typically 20 to 30% too narrow, by our tests."], "caution": "Some of these results are doubtful; see the notes after them.", "values": {"formation_energy_eV_per_atom": -1.164, "energy_above_hull_meV_per_atom": 55, "cohesive_energy_eV_per_atom": 5.26, "band_gap_eV": 2.46, "gap_is_direct": false, "least_direct_gap_eV": 2.58, "density_g_per_cm3": 5.1, "volume_Å3_per_atom": 18.54, "magnetic_order": "none", "formation_energy_with_spin_orbit_eV_per_atom": -1.157, "band_gap_with_spin_orbit_eV": 2.46, "least_direct_gap_with_spin_orbit_eV": 2.57, "dimensions_of_bonding": 3, "is_polar": true, "nearest_neighbours_Å": {"W–N": 1.84, "Ca–N": 2.25, "Sr–N": 2.4}, "neighbours": {"Sr": "5 N (4 at 2.40 to 2.60 and 1 at 3.09 Å)", "Ca": "4 N (1 at 2.25, 1 at 2.39 and 2 at 2.50 Å) [CaN₄, with angles of 101, 103, 111 and 126°; 1 more N at 3.30 Å]", "W": "4 N (1 at 1.84, 1 at 1.88 and 2 at 1.90 Å) [WN₄ tetrahedron, angles 104 to 116°]", "N1": "1 W at 1.88 Å, 1 Ca at 2.39 Å and 2 Sr at 2.50 Å", "N2": "1 W at 1.84 Å, 1 Ca at 2.25 Å and 2 Sr at 2.40 Å", "N3": "1 W at 1.90 Å, 1 Ca at 2.50 Å and 3 Sr (1 at 2.58, 1 at 2.60 and 1 at 3.09 Å)"}, "shortest_distances_of_other_pairs_Å": {"Ca–W": 3.44, "Sr–W": 3.45, "Sr–Ca": 3.57, "Sr–Sr": 3.71}, "lowest_mixture_of_other_formulas": [{"formula": "Sr3WN4", "space_group": "C2/c", "share_of_atoms": 0.5, "formation_energy_eV_per_atom": -1.183, "structure_is_by_analogy": true}, {"formula": "SrCa2WN4", "space_group": "Pbca", "share_of_atoms": 0.5, "formation_energy_eV_per_atom": -1.254, "structure_is_from": "the Materials Project"}], "energy_above_that_mixture_meV_per_atom": 55}, "structure": {"cell": {"a": 7.669, "b": 6.862, "c": 5.637}, "sites": [["Sr", "4b", 0.2443, 0.1762, 0], ["Ca", "2a", 0, 0.3563, 0.4923], ["W", "2a", 0, 0.6703, 0.9682], ["N", "2a", 0, 0.4103, 0.0739], ["N", "2a", 0, 0.6605, 0.6416], ["N", "4b", 0.2099, 0.8042, 0.044]], "relaxed_in": "r²SCAN", "before_relaxation": {"source": "a calculated one from the Alexandria database", "space_group": "Pmn2_1", "cell": {"a": 7.705, "b": 6.85, "c": 5.739}, "sites": [["Sr", "4b", 0.2454, 0.1773, 0], ["Ca", "2a", 0, 0.3551, 0.4926], ["W", "2a", 0, 0.6705, 0.9731], ["N", "2a", 0, 0.4087, 0.0816], ["N", "2a", 0, 0.6595, 0.6483], ["N", "4b", 0.2105, 0.805, 0.051]]}}, "notes_on_the_results": {"notes": ["In a separate calculation of its elastic constants at 0 K, a strain lowered the structure's energy, so it came out mechanically unstable. These values are for it undistorted.", "Through its 5 N, Sr shares edges with 2 Sr, 1 Ca and 1 W, and corners with 4 Sr (Sr–N–Sr 97 to 165°), 3 Ca and 3 W. Through its 4 N, Ca shares edges with 2 Sr, and corners with 6 Sr and 4 W. Through its 4 N, W shares edges with 2 Sr, and corners with 6 Sr and 4 Ca.", "No moments survive from a start with parallel spins.", "The band gap is indirect, from the zone-boundary point k = (0, 0.5, 0) to a point near k = (0, 0.1, 0). The least direct gap lies at the zone-boundary point k = (0, 0.5, 0). Here k is in the reciprocal axes of the conventional cell."]}, "run_times": {"relaxation_and_ground_state": ["The learned potential PET-MAD, first guess at the structure, which DFT may not use (16 atoms): 14 s on 4 vCPUs (Intel Xeon).", "r²SCAN single point, 3 runs (16 atoms): from 13 s (24 k-points) to 28 s (144 k-points) on 4 vCPUs (AMD EPYC), summing to 67 s.", "r²SCAN relaxation (16 atoms, 36 k-points, 5 steps): 25 s on 4 vCPUs (AMD EPYC).", "r²SCAN single point with band energies (16 atoms, 36 k-points, bands at 73 k-points): 17 s on 16 vCPUs (AMD EPYC).", "r²SCAN single point with band energies, 2 runs (16 atoms, 36 k-points): 24 s (bands at 16 k-points) and 32 s (bands at 18 k-points) on 4 vCPUs (AMD EPYC).", "r²SCAN+SOC single point with band energies (16 atoms, 24 k-points, bands at 15 k-points): 23 s on 16 vCPUs (AMD EPYC).", "Together these used 21 vCPU-minutes."]}}